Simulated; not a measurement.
{"formula": "Y2RuPt3Ga4", "space_group": "P-4m2", "property": "plasma frequency and Fermi velocity", "method": {"name": "r²SCAN", "program": "The DFT code and BoltzTraP2 26.3.1", "known_error": "In our tests on 28 metals, its plasma frequencies missed the measured ones by 13% in the median and were mostly too high, most of all in the magnets Fe and FeSn, at 1.7 and 2.6 times the measured."}, "notes": ["BoltzTraP2 interpolated the bands from 288 irreducible k-points. The sums over the Fermi surface are at 300 K, without spin–orbit coupling. The plasma frequency is Drude's, unscreened. All electrons are taken to have one mean free path λ, which isn't calculated. Correlations that make electrons heavier are left out."], "structure": {"cell": {"a": 4.25, "c": 10.099}, "sites": [["Y", "2g", 0, 0.5, 0.2364], ["Ru", "1a", 0, 0, 0], ["Pt", "1b", 0.5, 0.5, 0], ["Pt", "2g", 0, 0.5, 0.6328], ["Ga", "1c", 0.5, 0.5, 0.5], ["Ga", "1d", 0, 0, 0.5], ["Ga", "2g", 0, 0.5, 0.8742]], "relaxed_in": "r²SCAN", "starting_structure": "a calculated one from the Alexandria database"}, "values": {"plasma_frequency_eV": 4.35, "rms_fermi_velocity_1e5_m_per_s": 5.5, "resistivity_times_mean_free_path_1e-16_ohm_m2": 15.2, "lowest_plasma_frequency_eV": 3.44, "highest_plasma_frequency_eV": 4.74, "resistivity_times_mean_free_path_along_best_axis_1e-16_ohm_m2": 12.5, "resistivity_times_mean_free_path_along_worst_axis_1e-16_ohm_m2": 27.1}, "ground_state": {"method": "r²SCAN", "program": "dft", "energy_above_hull_meV_per_atom": 26, "magnetic_order": "none"}, "notes_on_the_results": {"notes": ["The plasma frequency is 4.74 eV in the ab plane and 3.44 along c, with a root mean square of 4.35. On their own k-mesh, these sums have 0.44 states per eV and atom at the Fermi level.", "The resistivity times λ is 12.5 × 10⁻¹⁶ Ω m² in the ab plane and 27.1 along c, with a harmonic mean of 15.2."]}, "run_times": {"this_property": ["r²SCAN single point with band energies (10 atoms, 256 k-points, bands at 50 k-points): 26 s on 4 vCPUs (AMD EPYC).", "r²SCAN single point with band energies, 4 runs (10 atoms, 256 k-points): from 14 s (bands at 126 k-points) to 29 s (bands at 320 k-points) on 16 vCPUs (AMD EPYC), summing to 83 s.", "BoltzTraP2, band interpolation and Boltzmann transport, 3 runs (10 atoms, 9 bands): from 5 s (288 irreducible k-points) to 6 s (126 irreducible k-points) on 4 vCPUs (AMD EPYC), summing to 17 s.", "Together these used 25 vCPU-minutes."]}}